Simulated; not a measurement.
{"formula": "CaSc2Se4", "space_group": "P2/m", "property": "spin–orbit splittings at the band edges", "method": {"name": "r²SCAN with spin–orbit coupling", "program": "dft", "known_error": "In our tests on 11 semiconductors with no atom heavier than tellurium, r²SCAN's split-off energies were typically 5% under the measured ones (in Carrier and Wei, arXiv:cond-mat/0403409), while its gaps are usually too narrow, and its spin splittings have had only one test against measurement (Sakano et al., arXiv:1205.3005)."}, "notes": ["The bands, and so the gap, were made self-consistent with spin–orbit coupling, with no atom moved.", "The crystal has an inversion, which with time reversal keeps every level twofold, so no band's spins are split."], "caution": "Some of these results are doubtful; see the notes after them.", "structure": {"cell": {"a": 6.645, "b": 3.921, "c": 7.064, "beta": 107.6}, "sites": [["Ca", "1a", 0, 0, 0], ["Sc", "1f", 0, 0.5, 0.5], ["Sc", "1g", 0.5, 0, 0.5], ["Se", "2m", 0.242, 0, 0.7231], ["Se", "2n", 0.2637, 0.5, 0.2692]], "relaxed_in": "r²SCAN+rVV10", "starting_structure": "a calculated one, made by putting other elements into a structure from the Materials Project or the Crystallography Open Database and relaxing it with the learned potential PET-OMat"}, "values": {"r²SCAN_gap_without_the_coupling_eV": 1.03, "r²SCAN_gap_with_the_coupling_eV": 0.92, "valence_top_at": "Γ", "conduction_bottom_at": "Γ", "valence_spin_splitting_meV": 0, "valence_spin_splitting_coefficient_α_eV_Å": 0, "conduction_spin_splitting_meV": 0, "conduction_spin_splitting_coefficient_α_eV_Å": 0}, "ground_state": {"method": "r²SCAN+rVV10", "program": "dft", "energy_above_hull_meV_per_atom": 13, "magnetic_order": "none"}, "notes_on_the_results": {"notes": ["Without the coupling, the valence edge at Γ has three levels within 353 meV. With it, the second pair of levels there lies 173 meV lower than the first, and the third 588 meV lower. The closest fit to one threefold level has a split-off energy of 414 meV. That doesn't count as a value, since levels so far apart may be unrelated, and fit by chance.", "Without the coupling, the conduction edge isn't a threefold level that lies clear of the other bands, so it gets no split-off energy.", "The remaining notes are on the crystal's structure and ground state.", "Another structure of this formula, one built by analogy with a form of CaSc₂S₄, in space group Pnma, lies 6 meV per atom below the crystal.", "At its size, the gap in r²SCAN+rVV10 is typically 20 to 40% too narrow, by our tests, and can be under half the real one."]}, "run_times": {"this_property": ["r²SCAN single point, 2 runs (7 atoms): 9 s (54 k-points) and 16 s (240 k-points) on 4 vCPUs (AMD EPYC).", "r²SCAN single point with band energies, 2 runs (7 atoms, 54 k-points): 11 s (bands at 5 k-points) and 21 s (bands at 127 k-points) on 4 vCPUs (AMD EPYC).", "r²SCAN+SOC single point with band energies (7 atoms, 54 k-points, with a search for the band edges over many further k-points): 9 s on 16 vCPUs (AMD EPYC).", "Together these used 6.2 vCPU-minutes."]}}